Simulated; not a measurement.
{"material": "amorphous N₄₀Si₃₆W₂₄", "nominal_atomic_percent": {"N": 40.0, "Si": 36.0, "W": 24.0}, "how_its_cells_were_made": "The learned potential PET-MAD-S 1.6 cooled 6 melts of about 100 atoms (starting temperature 3100 to 3300 K) at 68 to 73 K/ps, with its pressure corrected to DFT's, to 45% of their starting temperature, and then to 300 K in a few ps. VASP, in r²SCAN at one k-point, without spin, then relaxed each glass's atoms and volume at 0 K. Springs keep nitrogen atoms from pairing while a cell is hot, so a real melt might lose that nitrogen as gas. So fast a quench leaves more disorder than a real glass has, and the composition may really crystallise or unmix. A quench can leave far fewer Si–N bonds than a sputtered film has.", "caution": "Some of these results are doubtful; see the notes after them.", "cell": "Number 5 of 6. One cell's values scatter about the glass's.", "atoms_in_the_cell": {"N": 40, "Si": 36, "W": 24}, "structure": {"method": "A learned potential's quench, relaxed in r²SCAN by VASP.", "cubic_cell_side_angstrom": 10.978, "positions_angstrom": {"N": [[4.1, 3.89, 3.81], [1.9, 8.53, 1.15], [1.02, 1.55, 4.23], [5.33, 10.4, 3.62], [4.14, 1.94, 9.42], [2.38, 5.87, 0.18], [7.03, 5.76, 8.99], [7.39, 4.58, 3.44], [1.74, 8.01, 9.47], [4.84, 4.31, 0.41], [5.5, 5.81, 5.07], [4.31, 6.02, 2.31], [6.34, 7.85, 2.95], [4.0, 1.44, 4.06], [4.29, 8.18, 8.31], [0.37, 5.99, 5.28], [5.52, 3.97, 7.52], [5.2, 1.12, 6.36], [3.18, 10.56, 2.01], [6.75, 1.82, 8.49], [8.67, 6.5, 2.34], [10.01, 2.62, 3.02], [0.22, 5.42, 2.61], [2.53, 10.37, 5.86], [2.06, 1.97, 7.69], [5.93, 9.35, 5.76], [10.73, 7.33, 0.47], [3.37, 5.21, 8.74], [2.9, 3.73, 6.17], [0.02, 1.25, 9.5], [4.09, 9.43, 10.66], [9.74, 10.12, 0.11], [10.5, 10.74, 2.79], [2.29, 6.92, 7.08], [5.51, 1.24, 1.44], [5.97, 6.93, 0.31], [7.48, 10.29, 2.01], [2.64, 6.23, 4.35], [10.64, 8.3, 2.88], [2.83, 10.69, 8.62]], "Si": [[7.77, 7.19, 3.72], [9.94, 5.49, 6.14], [1.14, 6.8, 8.36], [1.26, 5.17, 3.99], [1.9, 0.29, 1.04], [5.72, 9.89, 10.14], [3.83, 6.62, 7.79], [7.91, 9.86, 0.35], [8.99, 4.58, 10.51], [4.21, 5.59, 3.97], [1.5, 7.3, 0.07], [9.45, 0.63, 10.19], [10.15, 9.51, 4.03], [5.16, 7.4, 1.8], [9.51, 6.9, 10.18], [7.23, 1.06, 2.1], [10.7, 2.59, 4.77], [10.88, 3.85, 1.92], [3.37, 4.96, 1.24], [0.31, 1.28, 2.65], [8.44, 9.04, 8.16], [10.9, 2.86, 10.43], [3.54, 9.05, 1.27], [3.15, 9.09, 9.25], [10.64, 1.14, 7.74], [8.11, 0.65, 5.22], [4.43, 0.51, 2.65], [1.71, 7.07, 5.51], [1.15, 9.36, 5.42], [6.78, 9.47, 3.37], [1.92, 0.27, 7.27], [5.28, 2.73, 4.19], [7.97, 4.95, 1.86], [10.18, 9.72, 6.72], [5.57, 5.59, 6.78], [10.31, 6.82, 2.15]], "W": [[1.82, 4.44, 9.75], [1.99, 2.75, 1.14], [10.43, 5.06, 8.61], [8.07, 6.58, 7.63], [6.99, 1.23, 10.44], [0.08, 9.48, 1.33], [2.41, 2.91, 4.5], [8.8, 2.68, 0.91], [4.46, 2.49, 0.3], [5.1, 0.53, 8.26], [7.49, 3.74, 8.65], [4.49, 10.67, 5.4], [2.15, 1.58, 9.83], [7.16, 7.75, 9.93], [8.05, 9.15, 5.52], [9.25, 3.03, 6.64], [7.92, 2.74, 3.89], [6.52, 5.1, 10.86], [6.61, 2.57, 6.36], [3.54, 3.4, 7.99], [7.51, 5.16, 5.33], [8.2, 0.54, 7.79], [5.95, 9.14, 7.65], [0.99, 3.47, 6.84]]}}, "density": {"method": "The volume that VASP's r²SCAN gave after the learned potential's quench.", "known_error": "Against 31 measured amorphous metals it was 3% high on average, and its root-mean-square error in a change was 9%.", "g_per_cm3": 7.51}, "resistivity": {"method": "Calculated by the Kubo–Greenwood formula, in r²SCAN without spin, by our plane-wave PAW DFT code, at 500 eV on a shifted 3×3×3 mesh. The formula's delta function is broadened to a half-width of 0.1 eV at 1/e of its height. The conductivity is averaged over the axes. The structure is VASP's relaxed one, with no thermal motion, so the temperature enters only by the Fermi function. Spin–orbit coupling, localisation beyond the cell, and a real sample's impurities, voids and surfaces are left out.", "known_error": "Our check covered only alloys that are at least half metal, which this isn't. One paper's six films of Ta, W or Mo, with over half Si and N, came out at 0.4 to 1.1 of their measured values.", "cautions": ["Some of these results are doubtful; see the notes after them."], "at_300_k_microohm_cm": 1890.0, "at_other_broadenings_microohm_cm": {"0.05 eV": 3160.0, "0.2 eV": 1170.0, "0.4 eV": 754.0}, "notes_on_the_results": {"cautions": ["In this cell, the program found no broadening at which the conductivity is level at 300 K.", "Halving or doubling the broadening changes it by over a fifth, so it isn't converged."]}}, "density_of_states": {"method": "Our sums over the same levels, in r²SCAN without spin, by our plane-wave PAW DFT code, each broadened by exp(−x²/s²) with s = 0.15 eV, and counting both spins.", "known_error": "It wasn't checked against measurements. A measured Sommerfeld coefficient is larger than the bare one, by the electrons' coupling to vibrations and spins.", "at_the_fermi_level_per_ev_and_atom": 0.17}, "notes_on_the_results": {"caution": ["Some or all of this alloy's cells have partly unmixed, into domains about as wide as a cell. So the values can depend on the cell's size, and needn't be a uniform glass's."]}, "run_times": ["r²SCAN ground state and Kubo–Greenwood sums in our DFT code (100 atoms): 110 s on 16 vCPUs (AMD EPYC)."]}